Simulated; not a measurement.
{"film": "amorphous In–Ga–Zn oxide (In:Ga:Zn = 2:1:3)", "defect": "one added H", "method": "Plane-wave PAW DFT in VASP 6.6.1, with the potentials In_d, Ga_d_GW, Zn, O and H, at 450 eV, in a periodic amorphous cell of about 72 metal atoms, made self-consistent at the one k-point (¼, ¼, ¼). Each run begins with a rough one in PBEsol, which in a charged cell gives a BRMIX warning, as it starts from neutral atoms. Every run is a single point at a structure that r²SCAN relaxed in our DFT code, in a cell that a learned potential had quenched. A defect's structure is a minimum from a search about one site. It needn't be the lowest there, nor its charge the stable one. The cell has one defect for about 100 O, and a uniform background cancels any charge. Its O are matched to the perfect film's by the least movement, which also names any vacant site, and a distance from the defect is from the nearest of that site and its H. r²SCAN and LAK are meta-GGAs, and HSE06 is a screened hybrid. A quadrupole coupling, as NMR sees it, is C_Q = eQV_zz/h, where V_zz is the largest principal value in size of the electric field gradient at the nucleus, with the atoms at rest and no spin. η is that tensor's asymmetry, from 0 to 1, and near 1 the sign of C_Q means little. Q is 2.85783 for ²H, −25.58 for ¹⁷O, 772 for ¹¹⁵In, 107 for ⁷¹Ga and 122 for ⁶⁷Zn, in mb (Pyykkö, Mol. Phys. 116, 1328, 2018), the last good to 8%. The cores are frozen, so their polarisation is left out. The atoms described are any H, any hydroxyl's O, the nearest metal to any H on metal and, where electrons are trapped, the nearby metal or pair of metals whose spheres gain most s electrons in r²SCAN. Beside an H, those must also match the metals that hold the electrons in our DFT code. If that leaves no O or no metal, the most changed one is added, which is that within 4 Å whose 1s level the defect moves most, up or down. In, Ga and Zn count as bonded to O within 2.65, 2.35 and 2.5 Å, and to H within 2.45, 2.2 and 2.25, and H to O within 1.3.", "film's_making": "The film is modelled by 7 cubic, periodic and stoichiometric cells of 162 atoms, with no surface and no hydrogen of their own. A learned potential cooled each from a melt, at 10 K/ps from 1,900 to 700 K, at no pressure. 3 more of this film's cells were dropped for beginning to crystallise. r²SCAN relaxed the cells to zero pressure, though a cube keeps a shear stress of about 1 GPa, and aged them: it put a vacancy (neutral, and +2) or a proton at each O, or a hydride beside each metal atom, relaxed, undid that and relaxed again, and kept any form that was over 0.04 eV lower with no O–O or metal–metal bond. A wider search can still find lower ones. A sputtered or ALD film isn't made so, and its structure may differ.", "known_errors": "Against PySCF's r²SCAN with all electrons in 11 small molecules, the gradients at In, Ga and Zn were on average 10 to 12% too small with the usual potentials, and 2 to 4% with semicore ones, which free the next s and p shells. With either they were about 4% too small at O, and 3% too large at H. In four cells of amorphous InGaZnO₄, semicore potentials raised In's by 10%, Ga's by 9% and Zn's by 4%. No value here is corrected for that. In five defects' cells with the usual potentials, a cutoff of 600 eV or four k-points moved an element's in r²SCAN by under 1% on average. No larger cell was tried, and no second code has repeated a film.", "lab_check": "Against seven measured couplings of Zn, Ga and O in crystalline oxides and hydroxides, r²SCAN's median miss was 20%, which misses our bar of 15%, LAK's 20% and HSE06's 18%. r²SCAN's were 20 to 26% too small at three Ga, 43% at the one Zn, and up to 17% too large at three O. With semicore potentials, which we tried afterwards, its median miss was 18%. We found none at In or H, or in a film.", "series": "Quadrupole couplings: added H atoms in amorphous In–Ga–Zn oxide (In:Ga:Zn = 2:1:3)", "cell": {"name": "cell 4, site 155", "atoms_with_no_defect": "In24 Ga12 Zn36 O90", "side_Å": 12.63, "film's_density_g/cm³": 6.06}, "charge": "+1", "hydrogen_is": "a hydroxyl", "atoms_within_4_Å_of_the_defect_or_described_below,_by_their_numbers_in_this_cell,_xyz_in_Å": "H 162: 0.00 0.00 0.00; O 155: 0.44 0.88 0.19; O 98: -0.93 -1.31 -0.29; O 139: 0.99 -0.79 -2.19; In 11: -2.54 0.18 -0.12; In 19: 0.20 0.96 2.37; Ga 34: 0.51 -2.27 -1.16; Zn 40: -0.81 2.42 -0.89; In 1: 2.41 0.52 -1.13; O 82: 0.19 -1.30 2.42; O 96: -1.70 0.95 -2.12; Zn 48: 0.03 0.77 -2.93; O 160: -2.23 2.14 0.51; In 5: -1.73 -2.29 1.43; O 95: 1.64 -2.79 0.30; O 116: 3.37 -0.47 0.52; In 7: 2.34 -1.74 2.06; O 97: 1.68 1.86 -2.61; O 83: -3.15 -0.77 1.61; O 72: 2.29 0.58 2.81; O 121: 3.05 2.20 0.13; O 104: 0.57 3.75 -0.87; O 140: -1.58 1.16 3.37; Zn 67: 1.58 3.50 0.77; O 125: 0.50 3.16 2.39", "nuclei": [{"nucleus": "²H of atom 162", "is": "a hydroxyl's H", "neighbours_(and_how_many_O_each_metal_has)": "nearest O at 1.005 and 1.64 Å; its O has In at 2.20 Å (5 O), Zn at 2.26 Å (5 O), In at 2.40 Å (6 O)", "C_Q_MHz": {"r²SCAN": 0.179, "LAK": 0.175, "HSE06": 0.179}, "η": {"r²SCAN": 0.06, "LAK": 0.07, "HSE06": 0.06}}, {"nucleus": "¹⁷O of atom 155", "is": "a hydroxyl's O", "neighbours_(and_how_many_O_each_metal_has)": "In at 2.20 Å (5 O), Zn at 2.26 Å (5 O), In at 2.40 Å (6 O); H at 1.005 Å", "from_the_defect_Å": 1.0, "in_the_perfect_film": "Zn at 2.02 Å (5 O), In at 2.10 Å (5 O), In at 2.23 Å (6 O)", "moved_from_there_Å": 0.26, "in_the_perfect_film_in_r²SCAN": {"C_Q_MHz": 4.4, "η": 0.66}, "C_Q_MHz": {"r²SCAN": -3.5, "LAK": -3.85, "HSE06": -3.49}, "η": {"r²SCAN": 0.83, "LAK": 0.72, "HSE06": 0.9}}, {"nucleus": "¹¹⁵In of atom 19", "is": "the most changed metal within 4 Å", "neighbours": "O at 2.05, 2.17, 2.20, 2.22 and 2.26 Å; nearest metal Zn at 3.29 Å", "from_the_defect_Å": 2.57, "in_the_perfect_film": "O at 2.06, 2.10, 2.19, 2.28 and 2.30 Å; nearest metal Zn at 3.19 Å", "moved_from_there_Å": 0.17, "in_the_perfect_film_in_r²SCAN": {"C_Q_MHz": -259, "η": 0.35}, "C_Q_MHz": {"r²SCAN": -256, "LAK": -254, "HSE06": -273}, "η": {"r²SCAN": 0.86, "LAK": 0.85, "HSE06": 0.85}}], "other_atoms_within_4_Å": {"columns": "the atom (and its neighbours), its distance from the defect in Å, C_Q in MHz in the perfect film in r²SCAN, the same here in r²SCAN, LAK and HSE06, and η here in r²SCAN", "rows": ["O 98 (In2Ga) 1.63 5.19 -4.38 -4.17 -4.55 0.82", "O 139 (In2GaZn) 2.53 2.65 2.42 2.35 2.49 0.89", "In 11 (5 O) 2.55 159 252 250 264 0.67", "Ga 34 (5 O) 2.60 -12.0 -16.1 -16.1 -16.7 0.18", "Zn 40 (5 O) 2.71 27.2 -21.8 -22.2 -22.6 0.49", "In 1 (6 O) 2.71 -131 208 208 219 0.86", "O 82 (In3Ga) 2.75 2.11 2.01 1.95 2.06 0.78", "O 96 (InZn4) 2.88 1.11 -1.49 -1.41 -1.55 0.74", "Zn 48 (4 O) 3.03 20.0 19.9 20.2 20.2 0.52", "O 160 (In2Zn2) 3.13 3.11 3.18 2.99 3.27 0.29", "In 5 (6 O) 3.20 -339 -337 -336 -358 0.78", "O 95 (InGa2Zn) 3.25 -2.17 -2.47 -2.39 -2.54 0.52", "O 116 (In2GaZn) 3.44 2.64 2.68 2.54 2.81 0.76", "In 7 (6 O) 3.57 212 229 228 239 0.32", "O 97 (In2GaZn) 3.62 2.06 2.30 2.14 2.41 0.50", "O 83 (In3) 3.62 5.34 5.36 4.98 5.67 0.60", "O 72 (In3Ga) 3.67 3.41 3.49 3.33 3.57 0.85", "O 121 (InGaZn2) 3.76 -2.34 -2.18 -2.14 -2.20 0.64", "O 104 (InGaZn2) 3.90 -2.78 -2.33 -2.30 -2.38 0.40", "O 140 (InZn2) 3.90 -3.48 -3.40 -3.17 -3.64 0.76", "Zn 67 (4 O) 3.92 13.0 16.4 16.6 16.7 0.37", "O 125 (In3Zn) 4.00 2.54 2.32 2.20 2.44 0.74"]}, "run_times": ["r²SCAN ground state, with core levels and field gradients, in VASP, 2 runs (162 to 163 atoms): 672 to 761 s each on 16 vCPUs (AMD EPYC, Intel Xeon).", "LAK ground state, with core levels and field gradients, in VASP (163 atoms): 549 s on 16 vCPUs (Intel Xeon).", "HSE06 ground state, with core levels and field gradients, in VASP (163 atoms): 2,487 s on 16 vCPUs (AMD EPYC)."]}